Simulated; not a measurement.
{"title": "A matched pair for the selective deposition of Ru: Ru(tmm)(CO)₃, with HexSH as the inhibitor, on Ru(0001) and on SiOCH", "precursor": "Ru(tmm)(CO)₃ [tricarbonyl(trimethylenemethane)ruthenium]", "inhibitor": "HexSH [hexanethiol]", "co-reactant": "H₂ [hydrogen]", "series": ["Selective deposition: Ru(tmm)(CO)₃ [tricarbonyl(trimethylenemethane)ruthenium], after each inhibitor, on two surfaces. The first is bare Ru(0001), and the second is methylated amorphous SiO₂ (a model of SiOCH), with 2.8 Si–CH₃ and 1.4 OH per nm²"], "method": "Plane-wave PAW DFT, on periodic slabs. Learned potentials quenched any glass and proposed the poses and paths, and r²SCAN+rVV10 refined the lowest, so it gives the structures, bond lengths and charges. The other functionals' energies are single points on those structures, with hybrids only where the slab has a gap. A lower pose or path may exist, and only a few sorts of first reaction were searched. On a layer those were up to three sorts at what is left of the surface, and one attack on the inhibitor.", "known_errors": "Such calculations failed our test of whether they predict a measured selectivity. A kinetic rule, which we fixed beforehand, turned their energies into a call of growth on one surface, on the other, or with no selectivity. It was right for 22 of 50 published cases (44%), where always saying “no selectivity” is right for 25. Of the 25 selective cases it got 6 and had 3 backwards, and it called 9 of the other 25 selective. Where all the functionals agreed it was right for 19 of 38. On 24 further cases it got 11, as does that same guess. This tests the slabs, the energies and that rule together, and says nothing of any one energy's accuracy. The simpler comparisons of rates that are given here weren't tested themselves, and neither they nor the methods' agreement should be read as a forecast of whether or where a film grows. Each surface is one small, ideal patch, which is taken to stay as it is. A rate is that of the most reactive site that was found, however scarce, so a face with few such sites can seem as reactive as one with many. Steps, grain boundaries, dirt, later reactions, the precursor's decomposition in the gas and the growth of nuclei are left out, so a ratio of first steps' rates isn't a film's selectivity. This method's transition states missed our check against measurements: r²SCAN+rVV10 put 18 of 19, mostly of small molecules on silicon and metals, lower against the gas than experiments do, and was off by 0.38 eV on average (76% of their mean size, or 3.7 decades in a rate at 250 °C), and rev-vdW-DF2 by 0.30 eV (59%). A second check judged r²SCAN+rVV10's mean errors by pass marks that we fixed beforehand. Its measurements are mostly of small molecules, and its desorptions mostly of weakly bound ones, near 200 K. The 55 free-energy barriers to desorption from metals were 22% off, mostly too high, which passes, but is no better than guessing one value for all (rev-vdW-DF2 was 30% off, mostly too low, and misses). Without Au and Ag r²SCAN+rVV10's error is 32%, which would miss. The 31 on bare oxides and graphite were 18% off, which passes (rev-vdW-DF2 was 29% off, and misses). The 20 prefactors of desorption were 1.5 decades off, mostly too high, which only just passes, but is no better than guessing one value for all. The 16 free-energy barriers to a first reaction on metals were 26% off, mostly too low, which misses (rev-vdW-DF2 was 26% off, mostly too low, and misses). The 14 free-energy barriers to a layer's decomposition on metals were 51% off, mostly too high, which misses, and is no better than guessing one value for all (rev-vdW-DF2 was 50% off, and misses). The worst was four times too high, in a perfect layer that left its fragments no free site, and 3 more layers gave no value. The 10 chances that a precursor reacts at a collision were 4.2 decades off, too high in 8, which misses, and is no better than guessing one value for all (rev-vdW-DF2 was 4.0 decades off, too high in 8, and misses). About half of those references are our estimates from the dose that saturates a face, whereas the calculation is for its best site. The 12 chances that H₂ or CH₄ reacts at a collision with a metal were 1.6 decades off, too high in 12, which passes (rev-vdW-DF2 was 1.0 decades off, too high in 10, and passes). The 43 full layers' densities were 27% off, which misses. On metals the outcome was right for 42 of 43 molecules that react on heating, and 18 of 27 that leave whole, which misses. Another 5 of its slowest cases hadn't ended. No rate was checked for a precursor of Mo, Ru or Hf, on a native oxide, or for any precursor on a layer. The SiOCH slab may not be in its lowest form. ", "definitions": "Energies are electronic ones, in eV, with no zero-point term. A binding energy, a top and a reaction energy count from the surface and the molecule apart, and are negative where they lie lower. A reaction's top is its highest saddle, or what stands in for one, and its products may lie higher still. Its barrier is that top above the whole molecule's bound state, as it's given. No barrier was searched between that state and the gas or a path's start, so the desorption barrier is taken as the binding's size. A reaction's values are those of the site where its path was followed, and its product may lie lower at another. A table of the fastest reaction's rates takes each method's own fastest at each temperature. But on a layer each reaction's way in from the gas was followed too, and gives the top where it's the harder step. A layer's loss counts from the intact layer, with any co-reactant apart. It's that of one of the better-held molecules, so a weaker one may go sooner, and the last ones later. A method that has no value for it is given r²SCAN+rVV10's in the fates. Those and the uptakes are a freshly dosed layer's, before any co-reactant. A star marks what is bound to the surface, and ·H a molecule or ligand that has taken up a hydrogen.", "rates": {"about": "Rates are by transition-state theory, from each named method's energies on r²SCAN+rVV10's structures, with a value for each temperature. The spread is the range of the methods' logarithms. rev-vdW-DF2 and optB88-vdW are close kin, so their agreement shows little. Gases are ideal, with their translation, rigid rotation, symmetry number and spin. Calculated vibrations are r²SCAN+rVV10's harmonic ones, of the whole molecule and of the surface's light atoms that it engages. A small imaginary one counts as real, and any under 50 cm⁻¹ is raised to that. Estimated vibrations come from a rule of ours, which turns a gas's rigid motions into soft vibrations and is fitted to calculated ones, so their prefactors are only typical ones. On 919 calculated states, most of them outside that fit, it misses the free energy's thermal part by 12% on average (about 13-fold in a rate at 280 °C), and by far more with bulky ligands, so it's shifted to match a like calculated state where there is one. For a bulky precursor that is bonded or reacting on an insulator's layer, that shift instead comes from fits of ours to how tightly its structure is held, made on about 4,000 calculated states. With each face left out in turn, they miss those states' thermal part by 5% on average (about threefold in a rate at 250 °C). They're less sure in the most crowded states, and at a top that is no saddle. On a conductor's layer the same fits are used, and are less sure, since they were made on insulators. They're corrected there by half of their mean miss on the clean face, for that precursor or else for others. Every site is taken to cover 0.2 nm², to match the calculated one, to ignore its neighbours and to trap each molecule that strikes it while it's empty. Desorption follows from that by detailed balance. “At once” marks a constant over kT/h, about 10¹³ s⁻¹, where this theory fails and no spread is given. A reaction's rate is how fast an unreacted site is converted for good, if that were its only reaction. A product can fall back until its by-product leaves, or until a further step uses it up, which is assumed to take a second. Only the time that a site spends unreacted is counted, so a rate can exceed that step's. A reaction with no barrier, whose product lies below the bound molecule, is taken straight from the gas, with no wait as that molecule, so its rate is an upper limit. A layer's group that leaves as a molecule counts as lost only once it's in the gas. An H atom that splits off an arriving molecule on a metal is assumed not to return. The rate includes the wait for a molecule, so it can't exceed the collisions, and methods that all reach that limit may still differ on the barrier. Tunnelling, other conformers and a weakly bound molecule's free gliding are left out, so the spread isn't the whole error. These are single steps on an ideal face, and not rates of growth.", "celsius": [150, 250, 350], "pressures_Pa": {"precursor": 10, "inhibitor": 100, "co-reactant": 100}}, "surfaces": {"Ru(0001)": {"is": "bare Ru(0001)", "work_function_eV": {"r²SCAN+rVV10": 5.15}}, "SiOCH": {"is": "methylated amorphous SiO₂ (a model of SiOCH), with 2.8 Si–CH₃ and 1.4 OH per nm²", "note": "This is one patch of 1.5 nm² of one glass, whose sites differ from each other and from other patches'. It has strained small rings, and hollows about 5 Å deep. Its methyls are all on top, where a real low-k film also has them inside, and often pores.", "slab's_band_edges_from_the_vacuum_eV": {"r²SCAN+rVV10": {"highest_filled": -7.73, "lowest_empty": -1.43}, "HSE06-D3(BJ)": {"highest_filled": -8.57, "lowest_empty": -1.24}}}}, "precursor_on_the_clean_surfaces": {"Ru(0001)": {"doubts": ["Some of these results are doubtful; see the notes after them."], "whole_molecule": {"held_by": "10 bonds between its C and the face's Ru, 3 bonds between its Ru and the face's Ru and 1 bond between its O and the face's Ru", "shortest_distances_Å": {"its C to the face's Ru": 2.0, "its Ru to the face's Ru": 2.66, "its O to the face's Ru": 2.19}, "its_most_stretched_bond": "Ru–C, by 61%", "bader_charge_of_the_bound_molecule_e": -1.39, "binding_energy_eV": {"r²SCAN+rVV10": -4.17, "rev-vdW-DF2": -3.54, "optB88-vdW": -3.2, "spread": "0.97 eV (23%)"}, "vibrations": "calculated", "desorption": {"log10_prefactor_per_second_at_250_C": 18.9, "log10_rate_constant_per_second": {"r²SCAN+rVV10": [-32.3, -22.5, -15.8], "rev-vdW-DF2": [-24.7, -16.3, -10.7], "optB88-vdW": [-20.7, -13.1, -8.0], "spread": [11.6, 9.4, 7.8]}}}, "fastest_reaction_by_r²SCAN+rVV10_at_250_C": {"equation": "Ru(tmm)(CO)₃ → C₇H₅O₃Ru* + H*, by C–H scission", "doubts": ["Its top is the highest structure on the lowest way through all that DFT's search calculated, and may be no true saddle.", "Some of these results are doubtful; see the notes after them."], "sort": "scission of one of its C–H bonds", "lengths_at_its_top_Å": {"C–H, parting": 1.57}, "bader_charge_of_the_gas's_atoms_at_its_end_e": -1.74, "reaction_energy_eV": {"r²SCAN+rVV10": -4.55, "rev-vdW-DF2": -3.88, "optB88-vdW": -3.49, "spread": "1.06 eV (23%)"}, "vibrations": "calculated", "log10_prefactor_per_second_at_250_C": 13.1, "notes_on_the_results": {"doubts": ["An approximate top stands in for its transition state, so its rate is rough."]}}, "other_reactions": [{"equation": "Ru(tmm)(CO)₃ → Ru(tmm)(CO)₂* + CO*", "doubts": ["Some of these results are doubtful; see the notes after them."], "r²SCAN+rVV10": {"reaction_energy_eV": -4.26}, "notes_on_the_results": {"doubts": ["At 250 °C its product mostly falls back.", "Its top has no imaginary vibration among the atoms that were moved, so it's very flat, or needs more of the face to move.", "Its reaction energy is that of a lower form of the product, to which no way was calculated."]}}], "notes_on_the_results": {"doubts": ["The bound molecule has a bond far longer than in the gas (Ru–C, by 61%), so it's only loosely called whole. Its binding, and the barriers that count from it, are those of a molecule that has already opened or partly come apart."]}}, "SiOCH": {"whole_molecule": {"held_by": "1 hydrogen bond between its O and the face's H", "shortest_distances_Å": {"its O to the face's H": 2.1}, "bader_charge_of_the_bound_molecule_e": 0.0, "binding_energy_eV": {"r²SCAN+rVV10": -0.62, "rev-vdW-DF2": -0.55, "optB88-vdW": -0.78, "HSE06-D3(BJ)": -0.7, "ωB97M-V": -0.64, "spread": "0.23 eV (37%)"}, "vibrations": "calculated", "desorption": {"log10_prefactor_per_second_at_250_C": 17.4, "log10_rate_constant_per_second": {"r²SCAN+rVV10": [11.4, 12.6, "at once"], "rev-vdW-DF2": [12.3, "at once", "at once"], "optB88-vdW": [9.5, 11.0, 12.0], "HSE06-D3(BJ)": [10.5, 11.8, 12.7], "ωB97M-V": [11.2, 12.4, "at once"], "spread": [2.8, null, null]}}}, "fastest_reaction_by_r²SCAN+rVV10_at_250_C": {"equation": "O–H* + Ru(tmm)(CO)₃ → O–Ru(CO)₃(tmm·H)*", "doubts": ["Some of these results are doubtful; see the notes after them."], "sort": "addition of the face's O–H to its tmm ligand and its Ru", "lengths_at_its_top_Å": {"O–H, parting": 0.99, "H–C, forming": 1.87, "Ru–O, forming": 2.7}, "bader_charge_of_the_gas's_atoms_at_its_end_e": 0.73, "reaction_energy_eV": {"r²SCAN+rVV10": -0.94, "rev-vdW-DF2": -0.77, "optB88-vdW": -1.09, "HSE06-D3(BJ)": -0.95, "ωB97M-V": -1.05, "spread": "0.32 eV (34%)"}, "vibrations": "calculated", "log10_prefactor_per_second_at_250_C": 13.0, "notes_on_the_results": {"doubts": ["By r²SCAN+rVV10 at 250 °C its product mostly falls back, so its rate rests on the assumed further step, and would be higher if that is quicker.", "Its saddle is very loose, or another motion's.", "Its reaction energy is that of a lower form of the product, to which no way was calculated."]}}, "other_reactions": [{"equation": "Ru(tmm)(CO)₃ → Ru(tmm)(CO)₂* + CO", "r²SCAN+rVV10": {"reaction_energy_with_the_by_product_in_the_gas_eV": 1.17}}]}}, "inhibitor_on_the_clean_surfaces": {"Ru(0001)": {"whole_molecule": {"held_by": "2 bonds between its S and the face's Ru", "shortest_distances_Å": {"its S to the face's Ru": 2.3}, "bader_charge_of_the_bound_molecule_e": -0.03, "binding_energy_eV": {"r²SCAN+rVV10": -2.33, "rev-vdW-DF2": -1.97, "optB88-vdW": -1.95, "spread": "0.38 eV (16%)"}, "vibrations": "calculated", "desorption": {"log10_prefactor_per_second_at_250_C": 18.7, "log10_rate_constant_per_second": {"r²SCAN+rVV10": [-8.6, -3.4, 0.1], "rev-vdW-DF2": [-4.4, 0.0, 3.0], "optB88-vdW": [-4.2, 0.2, 3.2], "spread": [4.4, 3.6, 3.1]}}}, "fastest_reaction_by_r²SCAN+rVV10_at_250_C": {"equation": "HexSH → C₆H₁₃S* + H*", "doubts": ["Some of these results are doubtful; see the notes after them."], "sort": "a reaction in which its S–H bond parts", "bader_charge_of_the_gas's_atoms_at_its_end_e": -0.56, "reaction_energy_eV": {"r²SCAN+rVV10": -3.76, "rev-vdW-DF2": -3.3, "optB88-vdW": -3.22, "spread": "0.54 eV (14%)"}, "vibrations": "calculated", "notes_on_the_results": {"doubts": ["No barrier was found on the path to its product, so its rate is an upper limit."]}}, "other_reactions": [{"equation": "HexSH → C₆H₁₃S* + H*, by S–H scission", "doubts": ["Some of these results are doubtful; see the notes after them."], "r²SCAN+rVV10": {"reaction_energy_eV": -3.78}, "notes_on_the_results": {"doubts": ["Another proposed path, which might be lower, came to nothing in DFT."]}}, {"equation": "HexSH → C₆H₁₃S* + H*, by C–H scission", "doubts": ["Some of these results are doubtful; see the notes after them."], "r²SCAN+rVV10": {"reaction_energy_eV": -2.64}, "notes_on_the_results": {"doubts": ["Another proposed path, which might be lower, came to nothing in DFT.", "Its reaction energy is that of a lower form of the product, to which no way was calculated."]}}]}, "SiOCH": {"whole_molecule": {"held_by": "1 hydrogen bond between its S and the face's H", "shortest_distances_Å": {"its S to the face's H": 2.24}, "bader_charge_of_the_bound_molecule_e": 0.05, "binding_energy_eV": {"r²SCAN+rVV10": -0.87, "rev-vdW-DF2": -0.82, "optB88-vdW": -1.12, "HSE06-D3(BJ)": -0.99, "ωB97M-V": -0.92, "spread": "0.30 eV (34%)"}, "vibrations": "calculated", "desorption": {"log10_prefactor_per_second_at_250_C": 17.7, "log10_rate_constant_per_second": {"r²SCAN+rVV10": [8.7, 10.4, 11.6], "rev-vdW-DF2": [9.3, 11.0, 12.0], "optB88-vdW": [5.7, 8.0, 9.5], "HSE06-D3(BJ)": [7.3, 9.3, 10.6], "ωB97M-V": [8.1, 9.9, 11.2], "spread": [3.6, 3.0, 2.5]}}}, "fastest_reaction_by_r²SCAN+rVV10_at_250_C": {"equation": "OH* + HexSH → C₆H₁₃S* + H₂O", "sort": "condensation of its S–H with the face's O–H group", "lengths_at_its_top_Å": {"S–H, parting": 1.77, "Si–O, parting": 1.81, "H–O, forming": 1.11, "Si–S, forming": 2.39}, "reaction_energy_with_the_by_product_in_the_gas_eV": {"r²SCAN+rVV10": 0.29, "rev-vdW-DF2": 0.25, "optB88-vdW": 0.12, "HSE06-D3(BJ)": 0.11, "ωB97M-V": 0.24, "spread": "0.18 eV (62%)"}, "the_same_with_the_product_settled_to_a_lower_form_which_the_rates_do_not_use_eV": {"r²SCAN+rVV10": 0.06, "rev-vdW-DF2": 0.02, "optB88-vdW": -0.19, "HSE06-D3(BJ)": -0.16, "ωB97M-V": -0.03, "spread": "0.25 eV"}, "desorption_barrier_of_the_by_product_eV": {"r²SCAN+rVV10": 0.37, "rev-vdW-DF2": 0.33, "optB88-vdW": 0.4, "HSE06-D3(BJ)": 0.35, "ωB97M-V": 0.34, "spread": "0.07 eV (19%)"}, "vibrations": "calculated", "log10_prefactor_per_second_at_250_C": 11.9}, "other_reactions": [{"equation": "HexSH → C₆H₁₃S* + H*, by S–H scission, opening one of the face's Si–O bonds", "r²SCAN+rVV10": {"reaction_energy_eV": 0.94}, "notes_on_the_results": {"doubts": ["At 250 °C its product mostly falls back."]}}]}}, "inhibitor_layers": {"Ru(0001)": {"form": "a layer of C₆H₁₃S from HexSH, held by S–Ru bonds (HexSH → C₆H₁₃S* + ½ H₂)", "molecules_in_the_cell": 9, "molecules_per_nm2": 5.7, "height_Å": 10.6, "bonds_to_the_face": {"S–Ru": {"for_each_molecule": 2.9, "mean_Å": 2.37}}, "share_of_the_face_hidden_from_above": 0.99, "widest_opening_from_above_Å": 0.4, "widest_opening_with_one_missing_Å": 1.2, "energy_of_adding_the_first_eV": {"r²SCAN+rVV10": -3.2, "rev-vdW-DF2": -2.84, "optB88-vdW": -2.82, "spread": "0.38 eV (12%)"}, "loss_by_heat": {"equation": "C₆H₁₃S* → C₆H₁₃* + S*", "doubts": ["Some of these results are doubtful; see the notes after them."], "reaction_energy_eV": {"r²SCAN+rVV10": 0.09, "rev-vdW-DF2": 0.09, "optB88-vdW": 0.12, "spread": "0.03 eV"}, "vibrations": "calculated and estimated", "log10_rate_of_crossing_its_top_per_molecule_per_second": {"r²SCAN+rVV10": [4.2, 5.9, 7.1], "rev-vdW-DF2": [5.6, 7.0, 8.0], "optB88-vdW": [5.7, 7.2, 8.1], "spread": [1.5, 1.3, 1.0]}, "notes_on_the_results": {"doubts": ["By r²SCAN+rVV10 at 250 °C its product mostly falls back, so its rate of crossing is an upper limit on its decomposing by this path.", "In C₆H₁₃S* → C₆H₁₃* + S* nothing was followed to the gas. Its products were reached by no joined path, and may still lie far above their lowest places. So the molecule may decompose nearly as fast as it crosses that top.", "Its reaction energy is that of a lower form of the product, to which no way was calculated.", "The layer is crowded, in that its weakest molecule gains 0.8 eV less than a lone one in r²SCAN+rVV10. Any one molecule's loss can relieve that, so a fast loss may only thin the layer."]}}, "loss_by_H₂": {"equation": "C₆H₁₃S* + H₂ → HexSH + H*", "doubts": ["Some of these results are doubtful; see the notes after them."], "note": "In r²SCAN+rVV10 its top is crossed far faster than this, and the rate is set by the escape of what leaves.", "reaction_energy_with_the_by_product_adsorbed_eV": {"r²SCAN+rVV10": 0.8, "rev-vdW-DF2": 0.85, "optB88-vdW": 0.88, "spread": "0.08 eV (10%)"}, "reaction_energy_with_the_by_product_in_the_gas_eV": {"r²SCAN+rVV10": 2.2, "rev-vdW-DF2": 2.04, "optB88-vdW": 2.35, "spread": "0.31 eV (14%)"}, "the_same_with_the_product_settled_to_a_lower_form_which_the_rates_do_not_use_eV": {"r²SCAN+rVV10": 2.05, "rev-vdW-DF2": 1.91, "optB88-vdW": 2.22, "spread": "0.31 eV (15%)"}, "vibrations": "calculated", "notes_on_the_results": {"doubts": ["Another proposed path, which might be lower, came to nothing in DFT.", "A stretch of its way has no located saddle, and a higher one may lie there.", "This is of H₂'s binding. No bound state of the whole molecule was found.", "The layer is crowded, in that its weakest molecule gains 0.8 eV less than a lone one in r²SCAN+rVV10. Any one molecule's loss can relieve that, so a fast loss may only thin the layer."]}}}, "SiOCH": {"no_layer": "No layer was built, since by r²SCAN+rVV10 the whole molecule leaves within a second even at 100 °C, and no reaction that was found would leave a lasting product within an hour at 1 kPa and up to 400 °C."}}, "precursor_on_a_full_layer": {"Ru(0001)": {"note": "These take the layer as given, though r²SCAN+rVV10 doesn't show it to stay at 150 or 250 or 350 °C.", "cell": "1.57 nm², with 280 atoms in the slab and its layer, 2×2 k-points and a cutoff of 540 eV", "whole_molecule": {"held_by": "no bond or hydrogen bond, going by distances", "shortest_distances_Å": {"its O to an inhibitor's H": 2.69}, "height_of_its_Ru_above_the_undisturbed_layer's_highest_heavy_atom_Å": 3.9, "bader_charge_of_the_bound_molecule_e": -0.01, "binding_energy_eV": {"r²SCAN+rVV10": -0.32, "rev-vdW-DF2": -0.25, "optB88-vdW": -0.41, "spread": "0.16 eV (50%)"}, "vibrations": "estimated", "desorption": {"log10_rate_constant_per_second": {"r²SCAN+rVV10": ["at once", "at once", "at once"], "rev-vdW-DF2": ["at once", "at once", "at once"], "optB88-vdW": ["at once", "at once", "at once"]}}}, "fastest_reaction_by_r²SCAN+rVV10_at_250_C": {"equation": "Ru(tmm)(CO)₃ → Ru(tmm)(CO)₂* + CO*", "doubts": ["Its way in between the inhibitors wasn't followed all the way from the gas, and may have a higher point.", "Some of these results are doubtful; see the notes after them."], "sort": "scission of its Ru–CO bond", "lengths_at_its_top_Å": {"Ru–C, parting": 2.21}, "reaction_energy_eV": {"r²SCAN+rVV10": 0.8, "rev-vdW-DF2": 1.18, "optB88-vdW": 1.12, "spread": "0.38 eV (47%)"}, "vibrations": "estimated", "log10_prefactor_per_second_at_250_C": 9.0, "notes_on_the_results": {"doubts": ["By r²SCAN+rVV10 at 250 °C its product mostly falls back, so its rate rests on the assumed further step, and would be higher if that is quicker.", "Its product is a lower form that another search met, perhaps at another place, and no path to that form was searched.", "The search moved inhibitors by up to 2.4 Å across the face, and the energies include that. No barrier to those moves was calculated, so the layer may block more than this shows."]}}}}, "precursor_on_a_layer_with_one_molecule_missing": {"Ru(0001)": {"note": "These take the layer as given, though r²SCAN+rVV10 doesn't show it to stay at 150 or 250 or 350 °C.", "cell": "1.57 nm², with 260 atoms in the slab and its layer, 2×2 k-points and a cutoff of 540 eV", "whole_molecule": {"held_by": "no bond or hydrogen bond, going by distances", "shortest_distances_Å": {"its H to an inhibitor's H": 2.26}, "height_of_its_Ru_above_the_undisturbed_layer's_highest_heavy_atom_Å": 1.6, "bader_charge_of_the_bound_molecule_e": -0.01, "binding_energy_eV": {"r²SCAN+rVV10": -0.59, "rev-vdW-DF2": -0.5, "optB88-vdW": -0.79, "spread": "0.29 eV (49%)"}, "vibrations": "estimated", "desorption": {"log10_prefactor_per_second_at_250_C": 17.6, "log10_rate_constant_per_second": {"r²SCAN+rVV10": [11.9, 13.0, "at once"], "rev-vdW-DF2": [12.9, "at once", "at once"], "optB88-vdW": [9.5, 11.0, 12.1], "spread": [3.4, null, null]}}}, "other_reactions": [{"equation": "Ru(tmm)(CO)₃ → C₇H₅O₃Ru* + H*, by C–H scission", "r²SCAN+rVV10": {"reaction_energy_eV": 0.16}}]}}, "comparison": {"about": "These are calculated steps on ideal slabs, and no forecast of whether or where a film grows, even where the methods agree. A rule that we built on such steps called 22 of 50 published cases of selective deposition rightly (44%), where always saying “no selectivity” gets 25. What follows comes from the same states as the rates above. The precursor's uptake is how often an empty site gains it for at least a second. Where the bound molecule stays that long, every collision is assumed to count, less any that a calculated saddle before that state turns back. Otherwise it's the collisions times the chance of its likeliest reaction that leaves its central atom there. It has a range where a product can fall back or carry that atom off, or where the whole molecule, if it ignored its neighbours, would fill most sites but leaves within a second, as the further step that uses that state up takes a second or no time. Where r²SCAN+rVV10 has a by-product leave within that second, its calculated exit is the further step, and gives no range. By our own criterion the inhibitor stays where a lone molecule takes the layer's form within 100 s at 100 Pa, and then can't return to the gas within a second. A form that loses an H to a metal, or an acidic one to a bare metallic nitride's N or a metal's adsorbed O (whose hop to the metal is assumed), stays instead unless it's over 0.2 eV uphill in free energy, with that H adsorbed or gone as H₂ at 0.1 Pa, and always where we lack the H's energy. The layer is then taken to be complete, unless heat removes one of its molecules, or takes one over the top of a scission on a metal (other than a β hydrogen's), within a second, which may only thin it, and the precursor then has no rate. Nor has it where a form that wouldn't last crosses such a top, or loses one of two fragments other than H, sooner than it returns to the gas. Otherwise, where no form stays the surface is taken to be clean, though a few molecules may still break there, and where only another form does, whose layer wasn't calculated, the precursor has no rate. A layer is full by our own cut-off on what a further molecule gains, and a missing molecule's site is as it was before the inhibitor came. Further bonds, cross-links and reactions of a molecule's leftover ligands are left out, and only a few sorts of loss were searched. A form that has given off a by-product is assumed not to return, though on a hydroxylated oxide it might, by taking a neighbouring OH's proton.", "the_inhibitor's_fate": {"Ru(0001)": {"r²SCAN+rVV10": ["thins or decomposes", "thins or decomposes", "thins or decomposes"], "rev-vdW-DF2": ["thins or decomposes", "thins or decomposes", "thins or decomposes"], "optB88-vdW": ["thins or decomposes", "thins or decomposes", "thins or decomposes"]}, "SiOCH": {"r²SCAN+rVV10": ["reacts too slowly to stay", "reacts too slowly to stay", "reacts too slowly to stay"], "rev-vdW-DF2": ["reacts too slowly to stay", "reacts too slowly to stay", "reacts too slowly to stay"], "optB88-vdW": ["reacts too slowly to stay", "reacts too slowly to stay", "reacts too slowly to stay"], "HSE06-D3(BJ)": ["reacts too slowly to stay", "reacts too slowly to stay", "reacts too slowly to stay"], "ωB97M-V": ["reacts too slowly to stay", "reacts too slowly to stay", "reacts too slowly to stay"]}}, "log10_of_the_precursor's_uptake_on_Ru(0001)_over_that_on_SiOCH": {"without the inhibitor": {"r²SCAN+rVV10": [11.0, 10.3, "8.9 to 11.4"], "rev-vdW-DF2": [11.2, "9.9 to 11.8", "9.0 to 12.7"], "optB88-vdW": [8.2, "7.5 to 8.8", "7.0 to 10.2"], "spread": [3.0, 3.0, 2.5]}}, "at_250_C": {"the inhibitor": "By r²SCAN+rVV10, on Ru(0001) the inhibitor thins or decomposes, and on SiOCH it reacts too slowly to stay. On Ru(0001) heat breaks up a better-held molecule of the layer in very roughly 10^-6 s (C₆H₁₃S* → C₆H₁₃* + S*, +0.1 eV), though its fragments may rejoin. What that leaves can differ from the calculated gap.", "without the inhibitor": "By r²SCAN+rVV10, on Ru(0001) the precursor binds by 4.2 eV and stays, and is assumed to be taken up at every collision, which is an upper limit, as any barrier on its way in is left out. On Ru(0001) its bound state already has a bond far longer than in the gas, and so is partly reacted. On SiOCH the precursor is taken up by reacting (O–H* + Ru(tmm)(CO)₃ → O–Ru(CO)₃(tmm·H)*), at about 10^-6 s⁻¹. On SiOCH that reaction may have an easier way than the one that is given, so the rate may be too low. Its calculated uptake is at least tenfold faster on Ru(0001) by all 3 methods."}}, "run_times": {"about": "Measured hours of all the calculations that this pair draws on, most of which other records share. A card is a GPU.", "programs": ["dft", "dft", "PET-MAD-S 1.6.0", "dft-python", "simple-dftd3 1.7"], "r²SCAN+rVV10": {"core_hours": 2155.7}, "rev-vdW-DF2": {"core_hours": 277.57}, "optB88-vdW": {"core_hours": 361.94}, "HSE06-D3(BJ)": {"core_hours": 2.71, "card_hours": 0.09}, "ωB97M-V": {"core_hours": 8.39, "card_hours": 0.17}, "searches, and other runs": {"core_hours": 960.35, "card_hours": 0.3}}}